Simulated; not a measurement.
{"formula": "Tl2S", "space_group": "P31m", "property": "band gap under pressure", "method": {"name": "r²SCAN+rVV10, from cells of slightly less and more volume with the shape and atoms relaxed, at 0 K", "program": "dft", "known_error": "In our tests of r²SCAN on nine mostly stiff crystals without moments, the gap's dE/d ln V was on average 1.0 eV from the measured one and its dE/dP 7 meV per GPa, though a soft crystal's error per GPa can be many times that."}, "notes": ["Its molecules, chains or layers are only weakly bound to one another, so the modulus, and any slope per GPa, is rough.", "The slopes leave out spin–orbit coupling, which can change them.", "The remaining notes are on the crystal's structure and ground state.", "Without spin–orbit coupling, a narrow gap in r²SCAN+rVV10 of a compound of Sb, Te, Hg or Tl can be too wide as well as too narrow.", "With spin–orbit coupling a gap in r²SCAN+rVV10 is usually too narrow, so it needn't be nearer the real one than the gap without."], "caution": "Some of these results are doubtful; see the notes after them.", "values": {"gap_slope_with_pressure_meV_per_GPa": -52.3, "gap_slope_with_log_volume_eV": 1.16, "least_direct_gap_slope_with_log_volume_eV": 0.45, "hydrostatic_bulk_modulus_GPa": 22.2}, "structure": {"cell": {"a": 7.032, "c": 6.082}, "sites": [["Tl", "3c", 0.2903, 0, 0], ["Tl", "3c", 0.6249, 0, 0.4521], ["S", "1a", 0, 0, 0.6264], ["S", "2b", "1/3", "2/3", 0.7713]], "relaxed_in": "r²SCAN+rVV10", "starting_structure": "a calculated one from the Materials Project"}, "ground_state": {"method": "r²SCAN+rVV10", "program": "dft", "energy_above_hull_meV_per_atom": 0, "band_gap_eV": 1.16, "band_gap_with_spin_orbit_eV": 1.04, "magnetic_order": "none"}, "notes_on_the_results": {"notes": ["With 2% less and more volume (steps of 0.02 in ln V), and the shape and atoms relaxed, the pressure changes by +0.48 and −0.41 GPa, which is a bulk modulus of 22.2 GPa. Each 1% of volume changes a by 0.25% and c by 0.50%.", "The r²SCAN+rVV10 gap changes by −24 meV when squeezed and by +23 meV when stretched, so dE/d ln V is 1.16 eV and dE/dP is −52.3 meV per GPa.", "The least direct gap changes by −10 meV when squeezed and by +8 meV when stretched, so its dE/d ln V is 0.45 eV and its dE/dP is −20.2 meV per GPa.", "A slope of under 1 eV in the volume is within the method's error, so even its sign is unsure.", "The remaining notes are on the crystal's structure and ground state.", "The crystal's relaxation began in space group R3 with 27 atoms in the primitive cell, and ended within 0.03 Å of the higher symmetry of space group P31m."]}, "run_times": {"this_property": ["r²SCAN+rVV10 relaxation in a fixed cell, 5 runs (9 atoms, 150 k-points): from 9 s (2 steps) to 15 s (5 steps) on 16 vCPUs (AMD EPYC), summing to 55 s.", "r²SCAN+rVV10 single point with band energies, 3 runs (9 atoms, 4×4×4 k-mesh): from 12 s (bands at 22 k-points) to 15 s (bands at 27 k-points) on 4 vCPUs (AMD EPYC), summing to 41 s.", "Together these used 17 vCPU-minutes."]}}